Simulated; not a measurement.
{"formula": "CrCoRh4Ga2", "space_group": "P4/mmm", "property": "orbital make-up of the electronic states", "method": {"name": "r²SCAN, with Löwdin's projections of the states", "program": "our DFT code", "known_error": "In our tests on 61 crystals, our DFT code and VASP agreed within 0.05 eV on a centre and 1 point on a share nine times in ten, but another choice of orbitals often changes a share by 10 to 60% of itself, and typically moves a centre by 0.1 eV, or by 0.3 for an early metal's d and 0.7 for a metal's p."}, "notes": ["Our DFT code projects the states on free atoms' orbitals, made orthogonal by Löwdin's method, and our own script averages over energy, so counts and shares are approximate.", "A shell's centre is the mean energy of the middle 80% of its filled states, over all its element's atoms, and its marks are the means around their 10% and 90% points. Its count includes its share of the bonds, so a formally empty shell has one too.", "Energies are from the Fermi level, and states are counted down to −12 eV, or −17 for Cr 3d, Ga 4s and Ga 4p. A shell may have gaps between its marks, so its centre is a mean and needn't be a level. Weight in a distant band can pull a mark far out, and the centre too.", "Densities of states are of both spins, and are converged to about 5%, except beside narrow peaks and in dips. Those at the Fermi level are averaged over about 0.1 eV, so beside a steep edge they take in its tail.", "The rest of the states lies in shells that aren't named, such as most elements' outer s, or in no orbital, as between the atoms. Most metals' empty p shells aren't projected on, so their neighbours' counts and shares take in part of that weight.", "The remaining notes are on the crystal's structure and ground state.", "r²SCAN puts the magnetic metals Cr, Fe and Co too low in energy beside many of their compounds, so one that has been made can seem unstable, most of all where that element is among its competing phases.", "r²SCAN can give a metal moments that are too large, or that the real one lacks, and can choose the wrong order."], "structure": {"cell": {"a": 4.212, "c": 5.997}, "sites": [["Cr", "1a", 0, 0, 0], ["Co", "1d", 0.5, 0.5, 0.5], ["Rh", "4i", 0, 0.5, 0.2492], ["Ga", "1b", 0, 0, 0.5], ["Ga", "1c", 0.5, 0.5, 0]], "relaxed_in": "r²SCAN", "starting_structure": "a calculated one from the Open Quantum Materials Database"}, "values": {"filled_shells": {"Cr 3d": {"electrons_per_atom": 4.8, "centre_eV": -2.27, "lower_mark_eV": -4.9, "upper_mark_eV": -0.7}, "Co 3d": {"electrons_per_atom": 7.6, "centre_eV": -2.13, "lower_mark_eV": -4.4, "upper_mark_eV": -0.3}, "Rh 4d": {"electrons_per_atom": 8.4, "centre_eV": -2.92, "lower_mark_eV": -5.0, "upper_mark_eV": -1.1}, "Ga 4s": {"electrons_per_atom": 1.2, "centre_eV": -7.32, "lower_mark_eV": -9.0, "upper_mark_eV": -1.8}, "Ga 4p": {"electrons_per_atom": 2.3, "centre_eV": -4.02, "lower_mark_eV": -6.0, "upper_mark_eV": -1.2}}, "states_at_the_fermi_level_per_eV_per_atom": 0.39, "mean_states_per_eV_per_atom_in_ranges_from_the_fermi_level": {"−1.5 to 0 eV": 1.01, "−0.3 to 0 eV": 0.56, "0 to 0.3 eV": 0.44, "0 to 1.5 eV": 0.59}, "shares_at_the_fermi_level_percent": {"Rh 4d": 51, "Cr 3d": 34, "Co 3d": 7, "Ga 4p": 5, "Ga 4s": 1, "the rest": 2}, "states_at_the_fermi_level_per_eV_per_atom_of_its_element": {"Cr 3d": 1.06, "Co 3d": 0.21, "Rh 4d": 0.4, "Ga 4s": 0.009, "Ga 4p": 0.08}}, "ground_state": {"method": "r²SCAN", "program": "our DFT code", "energy_above_hull_meV_per_atom": 10, "magnetic_order": "ferromagnetic"}, "notes_on_the_results": {"notes": ["Within 1.5 eV of the Fermi level the density of states, per eV and atom and averaged over about 0.1 eV, is highest (1.49) at −1.30 eV. Within 1.5 eV of the Fermi level it is lowest (0.35) at +0.25 eV."]}, "run_times": {"this_property": ["Our DFT code, r²SCAN single point with density of states (8 atoms, 486 k-points, 2,816-point k-mesh for the density of states, spin-polarised): 40 s on 16 vCPUs (AMD EPYC)."]}}